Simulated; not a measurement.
{"material": "amorphous HfSrO₃ on GaN", "family": "amorphous insulators on GaN and silicon carbide", "design": {"channel": "GaN", "host": "Sr", "guest": "Hf", "share": 0.5, "nitrogen": 0}, "what": "one cell of amorphous HfSrO₃", "formula": "Hf20Sr20O60", "method": "Quenched from the melt with the learned potential PET-MAD, which also gave the vibrations, and relaxed with its cell in r²SCAN (our DFT code). The gap with vibrations is from one snapshot, so its difference from the gap at rest is noisy. A gap is at Γ. It passes over one filled level for every 20 anions, and up to as many empty ones that are spread over fewer than ten atoms. The optical permittivity is from r²SCAN in VASP.", "check_against_measurements": {"summary": "Barriers for holes were compared with 18 photoemission values from three groups, mostly of simple oxides on GaN. A change of insulator within one group's values was 0.63 eV off, against 1.03 eV for predicting no change, but among the metal oxides alone it was hardly better than predicting no change. Barriers for electrons failed the same check (1.6 eV off, no better than no change), and oxynitrides, the interface's own dipole and the other properties are unchecked.", "properties": {"barrier for holes": {"bar": "missed, with an error in a change of 0.63 eV, where 0.5 was allowed and predicting no change gives 1.03", "least_change_taken_as_resolved": "0.65 eV"}}, "failed": {"barrier for electrons": "an error in a change of 1.63 eV, against a bar of 0.50 and 1.60 for predicting no change"}}, "known_limit": "Against 12 measured cases on GaN and SiC, ten of this method's conduction edges were within about 0.8 eV, as often high as low. MgO's was about 3 eV too low, and that of an oxide of Al and Ti 1.5 eV too high. So a change in the barrier for electrons between insulators was no better than predicting none.", "caveats": ["By our own rule, a cell is partly crystallised if its cations' strongest Bragg peak is over half a perfect crystal's. Glassy ones have 0.15 to 0.4 of it, and some lie between.", "The hybrid's gaps of these glasses can miss those of real films by about 2 eV either way. Silica's is 9.9 eV against a measured 8.9 (Afanas'ev and Stesmans, 2000), and MgO's barriers on GaN are 2.3 eV for holes and 0.1 for electrons, against a measured 1.2 and 2.8 (Supardan and colleagues, 2019)."], "quench_ps": 14.4, "partly_crystallised": false, "density_g_cm3": 6.622, "optical_permittivity_zz": 3.568, "gap_ev": {"r2scan": 3.911, "hse06": 4.907, "dielectric_dependent_pbe0": 5.919, "dielectric_dependent_pbe0_with_vibrations": 5.715}, "cations": {"Hf": {"anions_around": 5.7, "median_bond_angstrom": 2.078}, "Sr": {"anions_around": 6.2, "median_bond_angstrom": 2.537}}, "largest_force_left_ev_angstrom": 0.044, "structure_from_learned_potential": {"lattice_angstrom": [[11.599, 0.0, 0.0], [0.0, 11.599, 0.0], [0.0, 0.0, 11.599]], "sites_fractional": [["Sr", 0.4494, 0.7356, 0.6993], ["Sr", 0.9203, 0.4784, 0.757], ["O", 0.0602, 0.5883, 0.9044], ["Hf", 0.2765, 0.8841, 0.3614], ["Hf", 0.4843, 0.4228, 0.7551], ["O", 0.428, 0.7095, 0.9268], ["Sr", 0.8702, 0.3495, 0.2989], ["Hf", 0.7614, 0.7437, 0.6973], ["O", 0.3883, 0.3978, 0.9128], ["O", 0.0566, 0.4738, 0.3], ["Sr", 0.2656, 0.5795, 0.8872], ["O", 0.6031, 0.1974, 0.9065], ["Sr", 0.3901, 0.1681, 0.2753], ["Hf", 0.0966, 0.8911, 0.1347], ["O", 0.9867, 0.2092, 0.1983], ["O", 0.822, 0.3439, 0.8917], ["O", 0.9819, 0.7764, 0.0476], ["Sr", 0.2769, 0.6195, 0.2676], ["O", 0.1911, 0.8375, 0.9886], ["O", 0.5963, 0.4882, 0.8679], ["Hf", 0.1898, 0.6639, 0.5775], ["Hf", 0.761, 0.2105, 0.8135], ["Sr", 0.1619, 0.1904, 0.0912], ["O", 0.2195, 0.009, 0.2198], ["O", 0.7184, 0.3987, 0.433], ["O", 0.2386, 0.294, 0.4782], ["O", 0.5196, 0.2217, 0.4496], ["O", 0.7894, 0.4991, 0.1654], ["Hf", 0.9382, 0.2043, 0.6013], ["O", 0.2087, 0.7247, 0.7424], ["Sr", 0.3628, 0.103, 0.5575], ["O", 0.3687, 0.5288, 0.7003], ["Hf", 0.6456, 0.0794, 0.0454], ["O", 0.6305, 0.1317, 0.6771], ["Hf", 0.6622, 0.5926, 0.2274], ["Hf", 0.1211, 0.4217, 0.4498], ["Sr", 0.2607, 0.9359, 0.8176], ["Sr", 0.1984, 0.3147, 0.6962], ["O", 0.2478, 0.5142, 0.0878], ["Hf", 0.556, 0.012, 0.7832], ["O", 0.4171, 0.0453, 0.901], ["O", 0.0679, 0.7678, 0.5292], ["Sr", 0.7821, 0.83, 0.9876], ["Sr", 0.0729, 0.11, 0.3683], ["Hf", 0.8926, 0.0848, 0.125], ["Sr", 0.0197, 0.1037, 0.845], ["O", 0.2171, 0.1886, 0.8821], ["O", 0.8888, 0.7387, 0.8198], ["O", 0.1427, 0.7851, 0.2641], ["O", 0.5791, 0.4314, 0.6067], ["O", 0.81, 0.5943, 0.6176], ["O", 0.5191, 0.0601, 0.1539], ["O", 0.7037, 0.9216, 0.4397], ["O", 0.6156, 0.9477, 0.9361], ["O", 0.6463, 0.7114, 0.1024], ["O", 0.3888, 0.7933, 0.2566], ["O", 0.7519, 0.9751, 0.1383], ["Sr", 0.4192, 0.4254, 0.4545], ["Hf", 0.0464, 0.9329, 0.6001], ["O", 0.0599, 0.9069, 0.7742], ["O", 0.0964, 0.5041, 0.6053], ["Sr", 0.8958, 0.8154, 0.3864], ["O", 0.5521, 0.5756, 0.3658], ["O", 0.9935, 0.2939, 0.4642], ["O", 0.7404, 0.1985, 0.1574], ["O", 0.1788, 0.9687, 0.4831], ["Sr", 0.4198, 0.884, 0.0739], ["Sr", 0.0118, 0.5675, 0.1137], ["O", 0.5374, 0.5095, 0.1055], ["O", 0.6608, 0.715, 0.8418], ["O", 0.9641, 0.963, 0.237], ["O", 0.7688, 0.158, 0.4832], ["O", 0.3712, 0.3839, 0.2621], ["O", 0.0393, 0.036, 0.0371], ["O", 0.7594, 0.6532, 0.3617], ["O", 0.0043, 0.2908, 0.7318], ["O", 0.3185, 0.7626, 0.4974], ["O", 0.8679, 0.8547, 0.6076], ["Hf", 0.6876, 0.5597, 0.4997], ["Hf", 0.3822, 0.2126, 0.9027], ["O", 0.0938, 0.1061, 0.6424], ["O", 0.3648, 0.2435, 0.0755], ["O", 0.6682, 0.9036, 0.7002], ["O", 0.7896, 0.3037, 0.6622], ["Hf", 0.0485, 0.7572, 0.8811], ["O", 0.9362, 0.0277, 0.5032], ["Hf", 0.6572, 0.2762, 0.5422], ["Hf", 0.7645, 0.9986, 0.5801], ["Sr", 0.6905, 0.3686, 0.0356], ["Hf", 0.3846, 0.4179, 0.1002], ["O", 0.6134, 0.6951, 0.5854], ["O", 0.4282, 0.9476, 0.6918], ["O", 0.4099, 0.9894, 0.3943], ["O", 0.8548, 0.09, 0.7162], ["Hf", 0.5717, 0.6331, 0.9593], ["O", 0.4118, 0.2614, 0.7309], ["O", 0.2474, 0.5454, 0.4519], ["Sr", 0.5322, 0.7991, 0.4165], ["Sr", 0.6523, 0.0764, 0.3219], ["O", 0.8218, 0.1055, 0.9533]]}, "structure_after_r2scan": {"lattice_angstrom": [[11.86, -0.355, -0.138], [-0.355, 11.591, 0.071], [-0.138, 0.071, 11.473]], "sites_fractional": [["Sr", 0.4541, 0.723, 0.6994], ["Sr", 0.9265, 0.4757, 0.7513], ["O", 0.0582, 0.6015, 0.918], ["Hf", 0.276, 0.8828, 0.3607], ["Hf", 0.4886, 0.4109, 0.7566], ["O", 0.422, 0.6932, 0.9313], ["Sr", 0.8629, 0.3442, 0.301], ["Hf", 0.7571, 0.7427, 0.703], ["O", 0.4065, 0.3819, 0.9168], ["O", 0.0579, 0.479, 0.2865], ["Sr", 0.2565, 0.5637, 0.8753], ["O", 0.6242, 0.1897, 0.9077], ["Sr", 0.3828, 0.1594, 0.2679], ["Hf", 0.1018, 0.9107, 0.1394], ["O", 0.9895, 0.2192, 0.2076], ["O", 0.8369, 0.3441, 0.9032], ["O", 0.9719, 0.7944, 0.0536], ["Sr", 0.2565, 0.6179, 0.2436], ["O", 0.1825, 0.8527, 0.9886], ["O", 0.6003, 0.4903, 0.8677], ["Hf", 0.1879, 0.6678, 0.5653], ["Hf", 0.7764, 0.2091, 0.8205], ["Sr", 0.1319, 0.2698, 0.0681], ["O", 0.2244, 0.0086, 0.2331], ["O", 0.7242, 0.402, 0.4373], ["O", 0.228, 0.2982, 0.4609], ["O", 0.5249, 0.2195, 0.4512], ["O", 0.7869, 0.5002, 0.169], ["Hf", 0.9359, 0.2045, 0.6002], ["O", 0.2337, 0.7124, 0.727], ["Sr", 0.3891, 0.0916, 0.5606], ["O", 0.3758, 0.5099, 0.7006], ["Hf", 0.6559, 0.0818, 0.0542], ["O", 0.6295, 0.1336, 0.6783], ["Hf", 0.6622, 0.5871, 0.2298], ["Hf", 0.121, 0.4263, 0.4393], ["Sr", 0.2689, 0.9088, 0.802], ["Sr", 0.1971, 0.2986, 0.6795], ["O", 0.2481, 0.4804, 0.0758], ["Hf", 0.5615, 0.0108, 0.7899], ["O", 0.411, 0.0424, 0.8924], ["O", 0.0661, 0.7701, 0.5265], ["Sr", 0.775, 0.842, 0.9866], ["Sr", 0.0888, 0.1234, 0.3765], ["Hf", 0.9018, 0.0882, 0.1331], ["Sr", 0.0253, 0.0879, 0.843], ["O", 0.2059, 0.1992, 0.8737], ["O", 0.8802, 0.7456, 0.8308], ["O", 0.1404, 0.7857, 0.2575], ["O", 0.5821, 0.4245, 0.6075], ["O", 0.8049, 0.5951, 0.6297], ["O", 0.5218, 0.0709, 0.1497], ["O", 0.6927, 0.9223, 0.4422], ["O", 0.6046, 0.9459, 0.9496], ["O", 0.6501, 0.7085, 0.1055], ["O", 0.3783, 0.7918, 0.2517], ["O", 0.7547, 0.9778, 0.1531], ["Sr", 0.415, 0.4258, 0.4555], ["Hf", 0.0452, 0.9329, 0.5917], ["O", 0.0683, 0.8976, 0.7656], ["O", 0.0993, 0.505, 0.5963], ["Sr", 0.8738, 0.8349, 0.3777], ["O", 0.5558, 0.572, 0.3681], ["O", 0.9922, 0.2996, 0.4649], ["O", 0.7486, 0.2038, 0.1589], ["O", 0.1875, 0.971, 0.4894], ["Sr", 0.4188, 0.8888, 0.0701], ["Sr", 0.9771, 0.5895, 0.1289], ["O", 0.5427, 0.5022, 0.106], ["O", 0.6517, 0.719, 0.8449], ["O", 0.9741, 0.9696, 0.2414], ["O", 0.7699, 0.1606, 0.4886], ["O", 0.3829, 0.3731, 0.2629], ["O", 0.0476, 0.0604, 0.0471], ["O", 0.7633, 0.6522, 0.3633], ["O", 0.0075, 0.2881, 0.7366], ["O", 0.3199, 0.7671, 0.4954], ["O", 0.862, 0.8537, 0.6067], ["Hf", 0.6888, 0.5595, 0.5029], ["Hf", 0.365, 0.203, 0.9035], ["O", 0.0863, 0.1106, 0.633], ["O", 0.338, 0.2355, 0.0757], ["O", 0.6762, 0.9077, 0.7133], ["O", 0.7974, 0.3058, 0.6673], ["Hf", 0.0371, 0.7662, 0.8966], ["O", 0.9322, 0.0273, 0.4968], ["Hf", 0.6612, 0.2767, 0.5473], ["Hf", 0.7649, 0.9957, 0.5828], ["Sr", 0.6913, 0.3718, 0.0289], ["Hf", 0.3888, 0.4059, 0.0997], ["O", 0.6159, 0.6931, 0.5852], ["O", 0.4422, 0.9346, 0.6927], ["O", 0.4177, 0.9844, 0.3907], ["O", 0.8554, 0.0887, 0.718], ["Hf", 0.5672, 0.6295, 0.9628], ["O", 0.4056, 0.2502, 0.7301], ["O", 0.2495, 0.5515, 0.4392], ["Sr", 0.523, 0.791, 0.412], ["Sr", 0.6406, 0.0806, 0.3296], ["O", 0.8302, 0.0955, 0.9578]]}, "run_times": ["r²SCAN and HSE06 on the channel's crystal in our DFT code (4 atoms): 11 s on 16 vCPUs (Intel Xeon).", "melt, quench and vibrations of the glass with PET-MAD, 6 runs (100 atoms): 870 to 2,480 s each on 4 vCPUs (AMD EPYC, Intel Xeon).", "r²SCAN relaxation of the glass in our DFT code, 6 runs (100 atoms): 321 to 1,198 s each on 16 vCPUs (AMD EPYC, Intel Xeon).", "levels of the glass in our DFT code, once with HSE06 and twice with dielectric-dependent PBE0, 6 runs (100 atoms): 383 to 1,085 s each on 16 vCPUs (AMD EPYC, Intel Xeon).", "melt and quench of the insulator on the channel with PET-MAD, 10 runs (282 atoms): 1,141 to 1,370 s each on 16 vCPUs (AMD EPYC).", "r²SCAN relaxation of the stack in our DFT code, 10 runs (372 atoms): 499 to 1,784 s each on 16 vCPUs (Intel Xeon)."]}